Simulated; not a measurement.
{"formula": "RuAl3", "space_group": "P4_2/mnm", "property": "refractive index and optical absorption", "method": {"name": "r²SCAN by independent particles, moved to HSE06's gap, without excitons, local fields, phonons or spin–orbit coupling", "program": "dft", "known_error": "In our tests on 54 crystals with direct gaps over 1.2 eV, it missed the refractive index measured below the gap by 3% on average, while Abbe numbers were about a quarter too high, and absorption near the edge was often only half the measured."}, "notes": ["The onsets share the error of HSE06's gap. In our tests on 13 compounds of Ru, Rh or Os without moments, to which it gave under 2.3 eV, HSE06's gap was always wider than the measured one, by 0.35 eV on average.", "Coordinates of k are in the reciprocal axes of the conventional cell.", "The remaining notes are on the crystal's structure and ground state.", "In an intermetallic compound, boride, carbide or silicide of a transition metal, the gap in r²SCAN can be too wide as well as too narrow."], "values": {"refractive_index_at_long_wavelengths": 4.01, "electronic_permittivity": 16.1, "refractive_index_at_589_nm": 4.33, "birefringence_at_long_wavelengths": 0.034, "birefringence_at_589_nm": 0.001, "abbe_number": null, "onset_of_direct_absorption_at_1_per_μm_eV": 1.35, "onset_above_band_gap_eV": 0.87, "onset_of_direct_absorption_at_10_per_μm_eV": 1.44, "direct_absorption_at_589_nm_per_μm": 36, "efficiency_of_an_ideal_solar_cell_0.5_μm_thick_by_direct_absorption_percent": 6.8}, "structure": {"cell": {"a": 6.493, "c": 6.549}, "sites": [["Ru", "4f", 0.1578, 0.1578, 0], ["Al", "4c", 0, 0.5, 0], ["Al", "8j", 0.3446, 0.3446, 0.2655]], "relaxed_in": "r²SCAN", "starting_structure": "a calculated one from the Alexandria database"}, "ground_state": {"method": "r²SCAN", "program": "dft", "energy_above_hull_meV_per_atom": 79, "magnetic_order": "none"}, "notes_on_the_results": {"notes": ["Every transition is moved up by 0.28 eV, which makes the least direct gap 1.24 eV, as in HSE06. The band gap in HSE06 is 0.48 eV, and without phonons nothing is absorbed between the two.", "The transition across r²SCAN's least direct gap, at a point near k = (0.31, 0.31, 0.5), is forbidden or nearly so: its Kane energy 2|p|²/m is under 0.01 eV. The first transition at that point whose mean Kane energy is 1 eV or more lies 0.56 eV higher.", "The polarisations' onsets lie close together: their spread, from where one reaches 1 per μm to where all do, is 0.02 eV.", "Up to 8 eV, the mean ε₂, smoothed by 0.1 eV, has peaks of 18 at 3.1 eV and 18 at 4.7 eV.", "Light of 589 nm lies above the direct gap, so the index there is the real part of a complex one, which we haven't tested and which can change fast with the wavelength. The mean index doesn't rise from 656 nm to 486, where it is 4.74 and 4.06, so it has no Abbe number.", "Sunlight (AM1.5G) offers 66.8 mA/cm² above the band gap of 0.48 eV, of which a film 500 nm thick on a mirror, with no reflection at its front, absorbs 35.1 by direct transitions. With only the radiative loss of a perfect absorber with that gap, a film's efficiency would be 6.8%. With so indirect a gap a real film also absorbs with a phonon's help, as silicon does, and could be far more efficient."]}, "run_times": {"this_property": ["HSE06 single point with band energies (16 atoms, 54 k-points, bands at 7 k-points): 20 s on 16 vCPUs (AMD EPYC).", "r²SCAN single point with independent-particle optics (16 atoms, 128 k-points, 126 bands, k·p interpolation between the k-points): 63 s on 4 vCPUs (AMD EPYC).", "r²SCAN single point with independent-particle optics (16 atoms, 128 k-points, 1 k-point for the optics, 42 empty bands): 15 s on 4 vCPUs (AMD EPYC).", "Together these used 11 vCPU-minutes."]}}